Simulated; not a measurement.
{"formula": "Ca6Ir2Ag", "space_group": "Immm", "property": "electric field gradients and quadrupole couplings", "method": {"name": "r²SCAN", "program": "dft", "known_error": "These runs use's own PAW data, which differ from the ground state's."}, "notes": ["The gradients are for atoms at rest. Vzz is the tensor's principal value of largest size. A coupling is the size of eQVzz/h, for the isotope's tabulated quadrupole moment Q (Stone, IAEA, INDC(NDS)-0833, 2021). A site's number counts its element's sites in the structure's order.", "Spin–orbit coupling is left out, which can move the gradients at and beside Ir. In our tests it moved some heavy elements' by next to nothing, and Bi's in Bi₂Se₃ by over half."], "caution": "Some of these results are doubtful; see the notes after them.", "structure": {"cell": {"a": 9.592, "b": 9.629, "c": 10.792}, "sites": [["Ca", "8l", 0, 0.1724, 0.1585], ["Ca", "8m", 0.297, 0, 0.2466], ["Ca", "8n", 0.3217, 0.2841, 0], ["Ir", "4e", 0.1981, 0, 0], ["Ir", "4i", 0, 0, 0.3803], ["Ag", "2b", 0, 0.5, 0.5], ["Ag", "2d", 0.5, 0, 0.5]], "relaxed_in": "r²SCAN", "starting_structure": "a calculated one from the Alexandria database"}, "values": {"sites": {"Ca1": {"Vzz_1e21_V_per_m2": 1.23, "asymmetry": 0.85, "isotope": "43Ca", "quadrupole_coupling_size_MHz": 1.21, "highest_NQR_line_MHz": 0.239}, "Ca2": {"Vzz_1e21_V_per_m2": 2.73, "asymmetry": 0.37, "isotope": "43Ca", "quadrupole_coupling_size_MHz": 2.69, "highest_NQR_line_MHz": 0.568}, "Ca3": {"Vzz_1e21_V_per_m2": -4.31, "asymmetry": 0.16, "isotope": "43Ca", "quadrupole_coupling_size_MHz": 4.25, "highest_NQR_line_MHz": 0.909}, "Ir1": {"Vzz_1e21_V_per_m2": -19.8, "asymmetry": 0.4, "Vzz_axis": "along a (towards a neighbouring Ag)", "isotope": "191Ir", "quadrupole_coupling_size_MHz": 391, "highest_NQR_line_MHz": 201}, "Ir2": {"Vzz_1e21_V_per_m2": -9.46, "asymmetry": 0.44, "Vzz_axis": "along c (towards a neighbouring Ir)", "isotope": "191Ir", "quadrupole_coupling_size_MHz": 187, "highest_NQR_line_MHz": 96.4}, "Ag1": {"Vzz_1e21_V_per_m2": -17.0, "asymmetry": 0.13}, "Ag2": {"Vzz_1e21_V_per_m2": -3.12, "asymmetry": 0.65}}}, "ground_state": {"method": "r²SCAN", "program": "dft", "energy_above_hull_meV_per_atom": 24, "magnetic_order": "none"}, "notes_on_the_results": {"notes": ["By Löwdin's projections in the DFT code, Ir1's d orbitals hold 8.40 electrons, and dxy + dx²−y² − (dxz + dyz)/2 − dz² is +0.09, with z along the axis of Vzz; Ir2's d orbitals hold 8.34 electrons, and dxy + dx²−y² − (dxz + dyz)/2 − dz² is +0.12, with z along the axis of Vzz. These counts move charge from anions to cations, so they compare only between sites with like neighbours, and to about 0.03 electron. A positive imbalance makes Vzz more positive, but uneven p orbitals, which aren't counted, often outweigh it.", "The gradient at Ir1 and Ir2 is less sure than the known error says.", "At Ca1, Ca2, Ca3, Ag1 and Ag2, a coarser mesh of k-points may change the gradient by up to a quarter, or by 0.04 × 10²¹ V/m² where it is small.", "Where the asymmetry is near 1, Vzz's sign and axis say little."]}, "run_times": {"this_property": ["r²SCAN single point with electric field gradients (18 atoms, 384 k-points): 2.7 min on 4 vCPUs (Intel Xeon).", "r²SCAN single point with electric field gradients on a coarser k-mesh as a check (18 atoms, 192 k-points): 4.0 min on 4 vCPUs (Intel Xeon).", "r²SCAN single point (18 atoms, 192 k-points): 26 s on 16 vCPUs (Intel Xeon).", "Together these used 34 vCPU-minutes."]}}